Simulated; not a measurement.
{"formula": "Ta14WFe", "space_group": "Cmmm", "property": "orbital make-up of the electronic states", "method": {"name": "r²SCAN, with Löwdin's projections of the states", "program": "our DFT code", "known_error": "In our tests on 61 crystals, our DFT code and VASP agreed within 0.05 eV on a centre and 1 point on a share nine times in ten, but another choice of orbitals often changes a share by 10 to 60% of itself, and typically moves a centre by 0.1 eV, or by 0.3 for an early metal's d and 0.7 for a metal's p."}, "notes": ["Our DFT code projects the states on free atoms' orbitals, made orthogonal by Löwdin's method, and our own script averages over energy, so counts and shares are approximate.", "A shell's centre is the mean energy of the middle 80% of its filled states, over all its element's atoms, and its marks are the means around their 10% and 90% points. Its count includes its share of the bonds, so a formally empty shell has one too.", "Energies are from the Fermi level, and states are counted down to −12 eV, or −17 for Ta 5d and W 5d. A shell may have gaps between its marks, so its centre is a mean and needn't be a level. Weight in a distant band can pull a mark far out, and the centre too.", "Densities of states are of both spins, and are converged to about 5%, except beside narrow peaks and in dips. Those at the Fermi level are averaged over about 0.1 eV, so beside a steep edge they take in its tail.", "The rest of the states lies in shells that aren't named, such as most elements' outer s, or in no orbital, as between the atoms. Most metals' empty p shells aren't projected on, so their neighbours' counts and shares take in part of that weight.", "These states are calculated without spin–orbit coupling, which would split Ta 5d and W 5d.", "The remaining notes are on the crystal's structure and ground state.", "r²SCAN puts the magnetic metals Cr, Fe and Co too low in energy beside many of their compounds, so one that has been made can seem unstable, most of all where that element is among its competing phases.", "r²SCAN can give a metal moments that are too large, or that the real one lacks, and can choose the wrong order."], "structure": {"cell": {"a": 6.525, "b": 9.284, "c": 9.224}, "sites": [["Ta", "2a", 0, 0, 0], ["Ta", "2b", 0.5, 0, 0], ["Ta", "4e", 0.25, 0.25, 0], ["Ta", "4f", 0.25, 0.25, 0.5], ["Ta", "8n", 0, 0.2504, 0.2488], ["Ta", "8o", 0.249, 0, 0.2623], ["W", "2c", 0.5, 0, 0.5], ["Fe", "2d", 0, 0, 0.5]], "relaxed_in": "r²SCAN", "starting_structure": "a guess, made by putting other elements into a known structure and scaling its cell"}, "values": {"filled_shells": {"Ta 5d": {"electrons_per_atom": 4.0, "centre_eV": -1.85, "lower_mark_eV": -4.0, "upper_mark_eV": -0.4}, "W 5d": {"electrons_per_atom": 5.1, "centre_eV": -2.04, "lower_mark_eV": -4.0, "upper_mark_eV": -0.5}, "Fe 3d": {"electrons_per_atom": 6.7, "centre_eV": -2.03, "lower_mark_eV": -3.5, "upper_mark_eV": -0.6}}, "states_at_the_fermi_level_per_eV_per_atom": 1.01, "mean_states_per_eV_per_atom_in_ranges_from_the_fermi_level": {"−1.5 to 0 eV": 1.4, "−0.3 to 0 eV": 1.18, "0 to 0.3 eV": 0.9, "0 to 1.5 eV": 0.59}, "shares_at_the_fermi_level_percent": {"Ta 5d": 75, "Fe 3d": 6, "W 5d": 4, "the rest": 15}, "states_at_the_fermi_level_per_eV_per_atom_of_its_element": {"Ta 5d": 0.87, "W 5d": 0.62, "Fe 3d": 0.97}}, "ground_state": {"method": "r²SCAN", "program": "our DFT code", "energy_above_hull_meV_per_atom": 43, "magnetic_order": "antiferromagnetic"}, "notes_on_the_results": {"notes": ["Within 1.5 eV of the Fermi level the density of states, per eV and atom and averaged over about 0.1 eV, is highest (1.53) at −0.55 eV. It stays above half of that from −1.98 to +0.53 eV, which reaches beyond those 1.5 eV. Within 1.5 eV of the Fermi level it is lowest (0.34) at +1.45 eV."]}, "run_times": {"this_property": ["Our DFT code, r²SCAN single point with density of states (32 atoms, 6×6×6 k-mesh, 11×11×11 k-mesh for the density of states, spin-polarised): 3.8 min on 16 vCPUs (AMD EPYC)."]}}